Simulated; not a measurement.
{"title": "A matched pair for the selective deposition of HfO₂: HfCp₂Cl₂, with no inhibitor, on TiN(100) and on SiO₂", "precursor": "HfCp₂Cl₂ [dichlorobis(cyclopentadienyl)hafnium]", "series": ["Selective deposition: HfCp₂Cl₂ [dichlorobis(cyclopentadienyl)hafnium], with no inhibitor, on two surfaces. The first is each member in turn, and the second is amorphous SiO₂ with 4.1 OH per nm²", "Selective deposition: each precursor, with no inhibitor, on two surfaces. The first is bare TiN(100), and the second is amorphous SiO₂ with 4.1 OH per nm²"], "method": "Plane-wave PAW DFT, on periodic slabs. Learned potentials quenched any glass and proposed the poses and paths, and r²SCAN+rVV10 refined the lowest, so it gives the structures, bond lengths and charges. The other functionals' energies are single points on those structures, with hybrids only where the slab has a gap. A lower pose or path may exist, and only a few sorts of first reaction were searched.", "known_errors": "Such calculations failed our test of whether they predict a measured selectivity. A kinetic rule, which we fixed beforehand, turned their energies into a call of growth on one surface, on the other, or with no selectivity. It was right for 22 of 50 published cases (44%), where always saying “no selectivity” is right for 25. Of the 25 selective cases it got 6 and had 3 backwards, and it called 9 of the other 25 selective. Where all the functionals agreed it was right for 19 of 38. On 24 further cases it got 11, as does that same guess. This tests the slabs, the energies and that rule together, and says nothing of any one energy's accuracy. The simpler comparisons of rates that are given here weren't tested themselves, and neither they nor the methods' agreement should be read as a forecast of whether or where a film grows. Each surface is one small, ideal patch, which is taken to stay as it is. A rate is that of the most reactive site that was found, however scarce, so a face with few such sites can seem as reactive as one with many. Steps, grain boundaries, dirt, later reactions, the precursor's decomposition in the gas and the growth of nuclei are left out, so a ratio of first steps' rates isn't a film's selectivity. This method's transition states missed our check against measurements: r²SCAN+rVV10 put 18 of 19, mostly of small molecules on silicon and metals, lower against the gas than experiments do, and was off by 0.38 eV on average (76% of their mean size, or 3.7 decades in a rate at 250 °C), and rev-vdW-DF2 by 0.30 eV (59%). A second check judged r²SCAN+rVV10's mean errors by pass marks that we fixed beforehand. Its measurements are mostly of small molecules, and its desorptions mostly of weakly bound ones, near 200 K. The 55 free-energy barriers to desorption from metals were 22% off, mostly too high, which passes, but is no better than guessing one value for all (rev-vdW-DF2 was 30% off, mostly too low, and misses). Without Au and Ag r²SCAN+rVV10's error is 32%, which would miss. The 31 on bare oxides and graphite were 18% off, which passes (rev-vdW-DF2 was 29% off, and misses). The 20 prefactors of desorption were 1.5 decades off, mostly too high, which only just passes, but is no better than guessing one value for all. The 16 free-energy barriers to a first reaction on metals were 26% off, mostly too low, which misses (rev-vdW-DF2 was 26% off, mostly too low, and misses). The 14 free-energy barriers to a layer's decomposition on metals were 51% off, mostly too high, which misses, and is no better than guessing one value for all (rev-vdW-DF2 was 50% off, and misses). The worst was four times too high, in a perfect layer that left its fragments no free site, and 3 more layers gave no value. The 10 chances that a precursor reacts at a collision were 4.2 decades off, too high in 8, which misses, and is no better than guessing one value for all (rev-vdW-DF2 was 4.0 decades off, too high in 8, and misses). About half of those references are our estimates from the dose that saturates a face, whereas the calculation is for its best site. The 12 chances that H₂ or CH₄ reacts at a collision with a metal were 1.6 decades off, too high in 12, which passes (rev-vdW-DF2 was 1.0 decades off, too high in 10, and passes). The 43 full layers' densities were 27% off, which misses. On metals the outcome was right for 42 of 43 molecules that react on heating, and 18 of 27 that leave whole, which misses. Another 5 of its slowest cases hadn't ended. No rate was checked for a precursor of Mo, Ru or Hf, on a native oxide, or for any precursor on a layer. The SiO₂ slab isn't in its lowest form. The values here count from the slab as it was prepared, unless they say otherwise.", "definitions": "Energies are electronic ones, in eV, with no zero-point term. A binding energy, a top and a reaction energy count from the surface and the molecule apart, and are negative where they lie lower. A reaction's top is its highest saddle, or what stands in for one, and its products may lie higher still. Its barrier is that top above the whole molecule's bound state, as it's given. No barrier was searched between that state and the gas or a path's start, so the desorption barrier is taken as the binding's size. A reaction's values are those of the site where its path was followed, and its product may lie lower at another. A table of the fastest reaction's rates takes each method's own fastest at each temperature. A star marks what is bound to the surface, and ·H a molecule or ligand that has taken up a hydrogen.", "rates": {"about": "Rates are by transition-state theory, from each named method's energies on r²SCAN+rVV10's structures, with a value for each temperature. The spread is the range of the methods' logarithms. rev-vdW-DF2 and optB88-vdW are close kin, so their agreement shows little. Gases are ideal, with their translation, rigid rotation, symmetry number and spin. Calculated vibrations are r²SCAN+rVV10's harmonic ones, of the whole molecule and of the surface's light atoms that it engages. A small imaginary one counts as real, and any under 50 cm⁻¹ is raised to that. Estimated vibrations come from a rule of ours, which turns a gas's rigid motions into soft vibrations and is fitted to calculated ones, so their prefactors are only typical ones. On 919 calculated states, most of them outside that fit, it misses the free energy's thermal part by 12% on average (about 13-fold in a rate at 280 °C), and by far more with bulky ligands, so it's shifted to match a like calculated state where there is one. Every site is taken to cover 0.2 nm², to match the calculated one, to ignore its neighbours and to trap each molecule that strikes it while it's empty. Desorption follows from that by detailed balance. “At once” marks a constant over kT/h, about 10¹³ s⁻¹, where this theory fails and no spread is given. A reaction's rate is how fast an unreacted site is converted for good, if that were its only reaction. A product can fall back until its by-product leaves, or until a further step uses it up, which is assumed to take a second. Only the time that a site spends unreacted is counted, so a rate can exceed that step's. The rate includes the wait for a molecule, so it can't exceed the collisions, and methods that all reach that limit may still differ on the barrier. Tunnelling, other conformers and a weakly bound molecule's free gliding are left out, so the spread isn't the whole error. These are single steps on an ideal face, and not rates of growth.", "celsius": [150, 250, 350], "pressures_Pa": {"precursor": 10}}, "surfaces": {"TiN(100)": {"is": "bare TiN(100)", "work_function_eV": {"r²SCAN+rVV10": 2.79}}, "SiO₂": {"is": "amorphous SiO₂ with 4.1 OH per nm²", "note": "This is one patch of 1.5 nm² of one glass, whose sites differ from each other and from other patches'. It has strained small rings, and hollows about 5 Å deep.", "its_form_here": "These are the values of another form of the surface, 0.02 eV below the prepared one in r²SCAN+rVV10, to which it relaxed once a molecule was taken off.", "slab's_band_edges_from_the_vacuum_eV": {"r²SCAN+rVV10": {"highest_filled": -7.93, "lowest_empty": -1.73}, "HSE06-D3(BJ)": {"highest_filled": -8.87, "lowest_empty": -1.55}}}}, "precursor_on_the_clean_surfaces": {"TiN(100)": {"cell": "1.16 nm², 104 atoms before the gas, 3×3 k-points and 510 eV", "whole_molecule": {"held_by": "2 bonds between its Cl and the face's Ti", "shortest_distances_Å": {"its Cl to the face's Ti": 2.62}, "its_most_stretched_bond": "Hf–Cl, by 5%", "bader_charge_of_the_bound_molecule_e": -0.55, "binding_energy_eV": {"r²SCAN+rVV10": -1.32, "rev-vdW-DF2": -1.02, "optB88-vdW": -1.24, "spread": "0.30 eV (23%)"}, "vibrations": "calculated", "desorption": {"log10_prefactor_per_second_at_250_C": 17.4, "log10_rate_constant_per_second": {"r²SCAN+rVV10": [2.4, 5.3, 7.2], "rev-vdW-DF2": [6.0, 8.2, 9.7], "optB88-vdW": [3.4, 6.1, 7.9], "spread": [3.6, 2.9, 2.5]}}}, "fastest_reaction_by_r²SCAN+rVV10_at_250_C": {"equation": "HfCp₂Cl₂ → Hf(C₅H₅)Cl₂* + C₅H₅*", "doubts": ["Some of these results are doubtful; see the notes after them."], "sort": "scission of its Hf–C₅H₅ bond", "lengths_at_its_top_Å": {"Hf–C, parting": 2.76}, "bader_charge_of_the_gas's_atoms_at_its_end_e": -0.61, "barrier_eV": {"r²SCAN+rVV10": 1.22, "rev-vdW-DF2": 1.11, "optB88-vdW": 1.06, "spread": "0.16 eV (13%)"}, "top_eV": {"r²SCAN+rVV10": -0.1, "rev-vdW-DF2": 0.08, "optB88-vdW": -0.18, "spread": "0.26 eV (260%)"}, "reaction_energy_eV": {"r²SCAN+rVV10": -2.23, "rev-vdW-DF2": -1.9, "optB88-vdW": -2.15, "spread": "0.33 eV (15%)"}, "vibrations": "calculated", "log10_prefactor_per_second_at_250_C": 12.6, "notes_on_the_results": {"doubts": ["Its reaction energy is that of a lower form of the product, to which no way was calculated."]}}, "log10_rate_of_the_fastest_reaction_per_site_per_second": {"rev-vdW-DF2": [-1.8], "optB88-vdW": [0.5, 0.6]}, "other_reactions": [{"equation": "HfCp₂Cl₂ → Hf(C₅H₅)₂Cl* + Cl*", "doubts": ["Some of these results are doubtful; see the notes after them."], "r²SCAN+rVV10": {"top_eV": -0.86, "reaction_energy_eV": -1.55}, "notes_on_the_results": {"doubts": ["At 250 °C its product mostly falls back.", "Its reaction energy is that of a lower form of the product, to which no way was calculated."]}}, {"equation": "HfCp₂Cl₂ → C₁₀H₉Cl₂Hf* + H*, by C–H scission, with the H going to the face's N", "r²SCAN+rVV10": {"top_eV": -0.49, "reaction_energy_eV": -0.8}, "notes_on_the_results": {"doubts": ["At 250 °C its product mostly falls back."]}}]}, "SiO₂": {"cell": "1.45 nm², 101 atoms before the gas, 1×1 k-points and 540 eV", "whole_molecule": {"held_by": "1 hydrogen bond between its Cl and the face's H", "shortest_distances_Å": {"its Cl to the face's H": 2.09}, "bader_charge_of_the_bound_molecule_e": 0.07, "binding_energy_eV": {"r²SCAN+rVV10": -1.31, "rev-vdW-DF2": -1.22, "optB88-vdW": -1.56, "HSE06-D3(BJ)": -1.51, "ωB97M-V": -1.39, "spread": "0.34 eV (26%)"}, "vibrations": "calculated", "desorption": {"log10_prefactor_per_second_at_250_C": 18.4, "log10_rate_constant_per_second": {"r²SCAN+rVV10": [4.0, 6.7, 8.6], "rev-vdW-DF2": [5.1, 7.6, 9.3], "optB88-vdW": [1.0, 4.3, 6.6], "HSE06-D3(BJ)": [1.6, 4.8, 7.0], "ωB97M-V": [3.0, 6.0, 7.9], "spread": [4.1, 3.3, 2.7]}}}, "fastest_reaction_by_r²SCAN+rVV10_at_250_C": {"equation": "O–H* + HfCp₂Cl₂ → O–Hf(C₅H₅)₂Cl* + HCl", "sort": "exchange of its Cl with the face's O–H", "lengths_at_its_top_Å": {"O–H, parting": 1.08, "H–Cl, forming": 1.72, "Hf–O, forming": 2.19}, "barrier_eV": {"r²SCAN+rVV10": 0.87, "rev-vdW-DF2": 0.93, "optB88-vdW": 1.03, "HSE06-D3(BJ)": 1.04, "ωB97M-V": 0.96, "spread": "0.17 eV (20%)"}, "top_eV": {"r²SCAN+rVV10": -0.45, "rev-vdW-DF2": -0.29, "optB88-vdW": -0.53, "HSE06-D3(BJ)": -0.47, "ωB97M-V": -0.43, "spread": "0.24 eV (53%)"}, "reaction_energy_with_the_by_product_in_the_gas_eV": {"r²SCAN+rVV10": -0.23, "rev-vdW-DF2": -0.16, "optB88-vdW": -0.34, "HSE06-D3(BJ)": -0.26, "ωB97M-V": -0.26, "spread": "0.18 eV (78%)"}, "desorption_barrier_of_the_by_product_eV": {"r²SCAN+rVV10": 0.3, "rev-vdW-DF2": 0.26, "optB88-vdW": 0.33, "HSE06-D3(BJ)": 0.27, "ωB97M-V": 0.26, "spread": "0.07 eV (23%)"}, "vibrations": "calculated", "log10_prefactor_per_second_at_250_C": 11.3, "notes_on_the_results": {"doubts": ["A path with a saddle 0.41 eV lower was passed over, for its poorer product or its other stages."]}}, "log10_rate_of_the_fastest_reaction_per_site_per_second": {"r²SCAN+rVV10": [1.7, 1.1, 0.4], "rev-vdW-DF2": [0.2, -0.4, -0.9], "optB88-vdW": [0.0, 1.7, 1.1], "HSE06-D3(BJ)": [-0.2, 1.2, 0.5], "ωB97M-V": [0.8, 0.9, 0.3], "spread": [1.9, 2.1, 2.0]}, "other_reactions": [{"equation": "O–H* + HfCp₂Cl₂ → O–Hf(C₅H₅)Cl₂* + CpH", "r²SCAN+rVV10": {"top_eV": 0.07, "reaction_energy_with_the_by_product_in_the_gas_eV": -0.76}, "notes_on_the_results": {"doubts": ["A neighbouring proton served, and at the path's end its group hasn't got the reacting group's own in return."]}}]}}, "comparison": {"about": "These are calculated steps on ideal slabs, and no forecast of whether or where a film grows, even where the methods agree. A rule that we built on such steps called 22 of 50 published cases of selective deposition rightly (44%), where always saying “no selectivity” gets 25. What follows comes from the same states as the rates above. The precursor's uptake is how often an empty site gains it for at least a second. Where the bound molecule stays that long, every collision is assumed to count, less any that a calculated saddle before that state turns back. Otherwise it's the collisions times the chance of its likeliest reaction that leaves its central atom there. It has a range where a product can fall back or carry that atom off, or where the whole molecule, if it ignored its neighbours, would fill most sites but leaves within a second, as the further step that uses that state up takes a second or no time. Where r²SCAN+rVV10 has a by-product leave within that second, its calculated exit is the further step, and gives no range.", "log10_of_the_precursor's_uptake_on_TiN(100)_over_that_on_SiO₂": {"r²SCAN+rVV10": ["-1.2 to 2.0", "-1.3 to 3.0", "-0.7 to 3.6"], "rev-vdW-DF2": ["-1.5 to 3.3", "-1.5 to 3.1", "-0.9 to 3.0"], "optB88-vdW": ["-2.8 to 1.1", "-1.3 to 2.2", "-0.7 to 2.8"], "spread": [2.2, 0.9, 0.8]}, "at_250_C": "By r²SCAN+rVV10, on TiN(100) the precursor is taken up by reacting (HfCp₂Cl₂ → Hf(C₅H₅)Cl₂* + C₅H₅*), at about 10^0 s⁻¹, or at about 10^4 s⁻¹ if the product of another path (HfCp₂Cl₂ → Hf(C₅H₅)₂Cl* + Cl*), which can fall back, is used up at once. On TiN(100) that reaction may have an easier way than the one that is given, so the rate may be too low. On SiO₂ the precursor is taken up by reacting (O–H* + HfCp₂Cl₂ → O–Hf(C₅H₅)₂Cl* + HCl), at about 10^1 s⁻¹. On SiO₂ that reaction may have an easier way than the one that is given, so the rate may be too low. Its calculated uptake is left undecided between the two by all 3 methods. It's over 1 s⁻¹ on both by optB88-vdW."}, "run_times": {"about": "Measured hours of all the calculations that this pair draws on, most of which other records share. A card is a GPU.", "programs": ["dft", "dft", "PET-MAD-S 1.6.0", "simple-dftd3 1.7"], "r²SCAN+rVV10": {"core_hours": 1275.47, "card_hours": 0.24}, "rev-vdW-DF2": {"core_hours": 115.96}, "optB88-vdW": {"core_hours": 61.37}, "HSE06-D3(BJ)": {"core_hours": 0.11, "card_hours": 0.05}, "ωB97M-V": {"core_hours": 0.3, "card_hours": 0.12}, "searches, and other runs": {"core_hours": 289.48, "card_hours": 0.1}}}